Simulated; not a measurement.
{"formula": "Mg3Pt2Zn", "space_group": "Cmmm", "property": "orbital make-up of the electronic states", "method": {"name": "r²SCAN, with Löwdin's projections of the states", "program": "our DFT code", "known_error": "In our tests on 61 crystals, our DFT code and VASP agreed within 0.05 eV on a centre and 1 point on a share nine times in ten, but another choice of orbitals often changes a share by 10 to 60% of itself, and typically moves a centre by 0.1 eV, or by 0.3 for an early metal's d and 0.7 for a metal's p."}, "notes": ["Our DFT code projects the states on free atoms' orbitals, made orthogonal by Löwdin's method, and our own script averages over energy, so counts and shares are approximate.", "A shell's centre is the mean energy of the middle 80% of its filled states, over all its element's atoms, and its marks are the means around their 10% and 90% points. Its count includes its share of the bonds, so a formally empty shell has one too.", "In our tests against measurement (in arXiv:1505.05245 and arXiv:2007.11150), r²SCAN put the d states of Zn and Cd 1.6 to 3.2 eV too high.", "Energies are from the Fermi level, and states are counted down to −12 eV, or −17 for Zn 3d. A shell may have gaps between its marks, so its centre is a mean and needn't be a level. Weight in a distant band can pull a mark far out, and the centre too.", "Densities of states are of both spins, and are converged to about 5%, except beside narrow peaks and in dips. Those at the Fermi level are averaged over about 0.1 eV, so beside a steep edge they take in its tail.", "These states are calculated without spin–orbit coupling, which would split Pt 5d."], "caution": "Some of these results are doubtful; see the notes after them.", "structure": {"cell": {"a": 4.304, "b": 12.999, "c": 3.424}, "sites": [["Mg", "2a", 0, 0, 0], ["Mg", "4i", 0, 0.3266, 0], ["Pt", "4j", 0, 0.1603, 0.5], ["Zn", "2c", 0.5, 0, 0.5]], "relaxed_in": "r²SCAN", "starting_structure": "a calculated one from the Alexandria database"}, "values": {"filled_shells": {"Pt 5d": {"electrons_per_atom": 9.5, "centre_eV": -3.3, "lower_mark_eV": -4.6, "upper_mark_eV": -2.0}, "Zn 3d": {"electrons_per_atom": 10.0, "centre_eV": -7.67, "lower_mark_eV": -7.8, "upper_mark_eV": -7.6}}, "states_at_the_fermi_level_per_eV_per_atom": 0.3, "mean_states_per_eV_per_atom_in_ranges_from_the_fermi_level": {"−1.5 to 0 eV": 0.34, "−0.3 to 0 eV": 0.31, "0 to 0.3 eV": 0.29, "0 to 1.5 eV": 0.27}, "shares_at_the_fermi_level_percent": {"Pt 5d": 22, "the rest": 78}, "states_at_the_fermi_level_per_eV_per_atom_of_its_element": {"Pt 5d": 0.19, "Zn 3d": 0.006}}, "ground_state": {"method": "r²SCAN", "program": "our DFT code", "energy_above_hull_meV_per_atom": 70, "magnetic_order": "none"}, "notes_on_the_results": {"notes": ["Within 1.5 eV of the Fermi level the density of states, per eV and atom and averaged over about 0.1 eV, is highest (0.47) at −1.05 eV. Within 1.5 eV of the Fermi level it is lowest (0.23) at the upper end of that range.", "The rest of the states lies in shells that aren't named, such as most elements' outer s, or in no orbital, as between the atoms. At the Fermi level it is so large that the named shells are a poor description. Most metals' empty p shells aren't projected on, so their neighbours' counts and shares take in part of that weight.", "The remaining notes are on the crystal's structure and ground state.", "Another structure of this formula, one from Alexandria in space group Pnma, lies 38 meV per atom below the crystal."]}, "run_times": {"this_property": ["Our DFT code, r²SCAN single point with density of states (6 atoms, 810 k-points, 4,864-point k-mesh for the density of states): 14 s on 16 vCPUs (AMD EPYC)."]}}